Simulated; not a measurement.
{"formula": "Sr6PdN", "space_group": "C2/m", "property": "orbital make-up of the electronic states", "method": {"name": "r²SCAN+rVV10, with Löwdin's projections of the states", "program": "our DFT code", "known_error": "In our tests on 61 crystals, our DFT code and VASP agreed within 0.05 eV on a centre and 1 point on a share nine times in ten, but another choice of orbitals often changes a share by 10 to 60% of itself, and typically moves a centre by 0.1 eV, or by 0.3 for an early metal's d and 0.7 for a metal's p."}, "notes": ["Our DFT code projects the states on free atoms' orbitals, made orthogonal by Löwdin's method, and our own script averages over energy, so counts and shares are approximate.", "A shell's centre is the mean energy of the middle 80% of its filled states, over all its element's atoms, and its marks are the means around their 10% and 90% points. Its count includes its share of the bonds, so a formally empty shell has one too.", "What a shell has below the lowest energy that is counted, as in the 2s bands of N, O and F, is left out, so its count can be short.", "Energies are from the Fermi level, and states are counted down to −12 eV. A shell may have gaps between its marks, so its centre is a mean and needn't be a level. Weight in a distant band can pull a mark far out, and the centre too.", "Densities of states are of both spins, and are converged to about 5%, except beside narrow peaks and in dips. Those at the Fermi level are averaged over about 0.1 eV, so beside a steep edge they take in its tail.", "The rest of the states lies in shells that aren't named, such as most elements' outer s, or in no orbital, as between the atoms. Most metals' empty p shells aren't projected on, so their neighbours' counts and shares take in part of that weight.", "The empty d shell of Sr is projected on for the shares, and not for the counts.", "The d shell of Sr is wide enough to take in part of the neighbours' states, so its weight at the Fermi level can be too high."], "structure": {"cell": {"a": 7.235, "b": 12.539, "c": 7.063, "beta": 107.55}, "sites": [["Sr", "4i", 0.2583, 0, 0.7152], ["Sr", "8j", 0.2111, 0.3527, 0.7377], ["Pd", "2a", 0, 0, 0], ["N", "2d", 0, 0.5, 0.5]], "relaxed_in": "r²SCAN+rVV10", "starting_structure": "a calculated one from the Alexandria database"}, "values": {"filled_shells": {"Pd 4d": {"electrons_per_atom": 9.8, "centre_eV": -2.94, "lower_mark_eV": -3.1, "upper_mark_eV": -2.7}, "N 2p": {"electrons_per_atom": 4.9, "centre_eV": -2.16, "lower_mark_eV": -2.7, "upper_mark_eV": -1.1}}, "states_at_the_fermi_level_per_eV_per_atom": 0.57, "mean_states_per_eV_per_atom_in_ranges_from_the_fermi_level": {"−1.5 to 0 eV": 0.54, "−0.3 to 0 eV": 0.63, "0 to 0.3 eV": 0.51, "0 to 1.5 eV": 0.92}, "shares_at_the_fermi_level_percent": {"Sr 4d": 72, "N 2p": 3, "Pd 4d": 1, "the rest": 24}, "states_at_the_fermi_level_per_eV_per_atom_of_its_element": {"Sr 4d": 0.55, "Pd 4d": 0.035, "N 2p": 0.15}}, "ground_state": {"method": "r²SCAN+rVV10", "program": "our DFT code", "energy_above_hull_meV_per_atom": null, "magnetic_order": "antiferromagnetic", "kind_of_order_is_decided_in_this_method": false}, "notes_on_the_results": {"notes": ["Within 1.5 eV of the Fermi level the density of states, per eV and atom and averaged over about 0.1 eV, is highest (1.41) at +1.20 eV. Within 1.5 eV of the Fermi level it is lowest (0.39) at the lower end of that range.", "The remaining notes are on the crystal's structure and ground state.", "The magnetic order is undecided, since the lowest states are too close to rank with confidence. The spin density's absolute value adds up to 1.63 μB per formula unit, and the moments within atomic spheres, without their signs, to 0.04. Before it's relaxed, this state lies 4.9 meV per atom below the one without spin, and 4.4 on a finer k-mesh. Another pattern of the spins is too close in energy to rank, so the pattern is in doubt, and with it the bands near the Fermi level. DFT often gives a metal weak moments that the real one lacks, so this one's may not be real.", "The lowest ferrimagnetic state lies 0.9 meV per atom above this one, with the full k-points and before either is relaxed.", "The energy above the hull has no value, since the competing phases weren't searched for spins that no one atom holds, which could lower them too. The crystal's state without spin lies at least 68 meV per atom above the hull, by our list of measured and predicted phases in the same method, and perhaps much more."]}, "run_times": {"this_property": ["Our DFT code, r²SCAN+rVV10 single point with density of states, 4 runs (16 atoms, 80 k-points, 490-point k-mesh for the density of states, spin-polarised): 5.5 to 17 min each on 16 vCPUs (Intel Xeon), summing to 39 min.", "Of these, the runs added for the analysis of the shells (methods run: r²SCAN+rVV10) used 6.3 vCPU-hours.", "Of these, the runs added for the analysis of the Fermi level (methods run: r²SCAN+rVV10) used 4.2 vCPU-hours.", "A calculation may also rest on runs that weren't added for it."]}}